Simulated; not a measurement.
{"formula": "CsNiCuH6", "space_group": "P312", "property": "refractive index and optical absorption", "method": {"name": "r²SCAN by independent particles, moved to HSE06's gap, without excitons, local fields, phonons or spin–orbit coupling", "program": "dft", "known_error": "In our tests on 54 crystals with direct gaps over 1.2 eV, it missed the refractive index measured below the gap by 3% on average, while Abbe numbers were about a quarter too high, and absorption near the edge was often only half the measured."}, "notes": ["The onsets share the error of HSE06's gap. In our tests on eight compounds of Cr, Fe, Co or Ni without moments, HSE06's gap was always wider than the measured one, by 0.5 to 2.3 eV, about as much as it lay above plain r²SCAN's.", "Coordinates of k are in the reciprocal axes of the conventional cell."], "caution": "Some of these results are doubtful; see the notes after them.", "structure": {"cell": {"a": 4.504, "c": 6.199}, "sites": [["Cs", "1a", 0, 0, 0], ["Ni", "1d", "1/3", "2/3", 0.5], ["Cu", "1f", "2/3", "1/3", 0.5], ["H", "6l", 0.0304, 0.4081, 0.3605]], "relaxed_in": "r²SCAN", "starting_structure": "a calculated one from the Alexandria database"}, "values": {"refractive_index_at_long_wavelengths": 2.33, "electronic_permittivity": 5.48, "refractive_index_at_589_nm": 3.43, "refractive_index_at_589_nm_by_polarisation": {"across c": 4.14, "along c": 2.03}, "birefringence_at_long_wavelengths": 0.591, "birefringence_at_589_nm": 2.111, "abbe_number": null, "onset_of_direct_absorption_at_1_per_μm_eV": 2.08, "onset_above_band_gap_eV": 0.56, "onset_of_direct_absorption_at_10_per_μm_eV": 2.13, "direct_absorption_at_589_nm_per_μm": 6.0, "efficiency_of_an_ideal_solar_cell_0.5_μm_thick_by_direct_absorption_percent": 14.2}, "ground_state": {"method": "r²SCAN", "program": "dft", "energy_above_hull_meV_per_atom": 39, "magnetic_order": "none"}, "notes_on_the_results": {"notes": ["Every transition is moved up by 0.75 eV, which makes the least direct gap 2.08 eV, as in HSE06. The band gap in HSE06 is 1.53 eV, and without phonons nothing is absorbed between the two.", "The transition across r²SCAN's least direct gap, at a point near k = (0.33, 0.33, 0.05), is allowed: its Kane energy 2|p|²/m is 1.74 eV, as a mean over polarisations (2.6 across c and 0.00 along c).", "Some polarisation reaches 1 per μm at 2.08 eV, and at 2.47 eV all of them do, a spread of 0.39 eV. By axis, it is first reached at 2.08 eV across c and 2.47 eV along c.", "Up to 9 eV, the mean ε₂, smoothed by 0.1 eV, has peaks of 6.5 at 2.5 eV, 4.2 at 4.3 eV, 2.8 at 5.8 eV and 4.2 at 7.9 eV.", "Light of 589 nm lies above the direct gap, so the index there is the real part of a complex one, which we haven't tested and which can change fast with the wavelength. The mean index doesn't rise from 656 nm to 486, where it is 2.79 and 2.61, so it has no Abbe number.", "The mean indices, the absorption, its onsets and the efficiency are from n and k averaged over the three principal polarisations, whose permittivities are the eigenvalues of the complex tensor. The electronic permittivity is the mean of those eigenvalues in the static limit, and so needn't be the mean index squared. At 589 nm the three polarisations have indices of 2.03, 4.14 and 4.14, and coefficients 4πk/λ of 0.01, 9.0 and 9.0 per μm. Where the polarisations differ much, a real film or powder can be far from their mean, depending on its grains' size and orientation.", "Sunlight (AM1.5G) offers 28.1 mA/cm² above the band gap of 1.53 eV, of which a film 500 nm thick on a mirror, with no reflection at its front, absorbs 12.8 by direct transitions. With only the radiative loss of a perfect absorber with that gap, a film's efficiency would be 14.2%. With so indirect a gap a real film also absorbs with a phonon's help, as silicon does, and could be far more efficient.", "Spin–orbit coupling, which is left out, narrows the band gap by 0.05 eV, and may move the onsets by as much.", "The remaining notes are on the crystal's structure and ground state.", "At its size, the gap in r²SCAN is typically 20 to 40% too narrow, by our tests, and can be under half the real one."]}, "run_times": {"this_property": ["HSE06 single point with band energies (9 atoms, 180 k-points, bands at 5 k-points): 25 s on 16 vCPUs (Intel Xeon).", "r²SCAN single point with independent-particle optics (9 atoms, 384 k-points, 57 bands, k·p interpolation between the k-points): 40 s on 4 vCPUs (Intel Xeon).", "r²SCAN single point with independent-particle optics (9 atoms, 384 k-points, 1 k-point for the optics, 17 empty bands): 21 s on 4 vCPUs (Intel Xeon).", "Together these used 11 vCPU-minutes."]}}